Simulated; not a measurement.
{"formula": "Ba5AuIn4", "space_group": "P4/mmm", "property": "relaxed structure and formation energy", "method": {"name": "r²SCAN", "program": "dft", "known_error": "On alloys and other crystals with few anions or none in our tests, it missed measured formation enthalpies by 0.05 eV per atom and volumes by 1.5% on average. Its competing phases and elements may have used any of our builds. Put on one zero, their energies agreed within 0.13 meV per atom in nine of ten, but about one magnetic run in fifty ended in another state."}, "notes": ["A learned potential took the relaxation's first steps, and DFT finished it. No distortion of lower symmetry was looked for, except any that an order of spins or orbitals brings, so the crystal may be unstable against one.", "The values with spin–orbit coupling rest on a further run, with no atom moved. All the others leave it out.", "The hull is built from a list of measured and predicted phases of these elements, in the same method. Most of those were relaxed by a learned potential and then loosely by DFT, which in a few left the potential's cell as it was.", "In our tests the cohesive energies of 22 transition metals missed by 0.4 eV per atom on average, and a compound carries its elements' errors in proportion.", "The states at the Fermi level are averaged over about 0.1 eV.", "A label such as Ba1 counts that element's sites, in the structure's order.", "The formation energy is relative to bcc Ba, fcc Au and tetragonal In.", "Our list of phases has no other structure of this formula, so none was compared."], "values": {"formation_energy_eV_per_atom": -0.559, "energy_above_hull_meV_per_atom": 63, "cohesive_energy_eV_per_atom": 2.88, "band_gap_eV": 0.0, "states_at_fermi_level_per_eV_per_atom": 0.68, "unenhanced_sommerfeld_coefficient_mJ_per_K2_per_mol_of_atoms": 1.61, "density_g_per_cm3": 6.0, "volume_Å3_per_atom": 37.19, "magnetic_order": "none", "formation_energy_with_spin_orbit_eV_per_atom": -0.559, "band_gap_with_spin_orbit_eV": 0.0, "states_at_fermi_level_with_spin_orbit_per_eV_per_atom": 0.68, "dimensions_of_bonding": 3, "is_polar": false, "nearest_neighbours_Å": {"Ba–Au": 3.54, "Ba–In": 3.64}, "neighbours": {"Ba1": "8 In at 3.71 Å and 6 Ba (4 at 4.19 and 2 at 4.33 Å)", "Ba2": "8 In at 3.64 Å and 6 Ba (4 at 4.19, 1 at 4.31 and 1 at 4.33 Å)", "Ba3": "4 Au at 3.54 Å, 4 In at 3.69 Å and 6 Ba (1 at 3.87, 4 at 4.19 and 1 at 4.31 Å)", "Au": "8 Ba at 3.54 Å [cube]", "In1": "8 Ba (4 at 3.64 and 4 at 3.71 Å)", "In2": "8 Ba (4 at 3.64 and 4 at 3.69 Å)"}, "lowest_mixture_of_other_formulas": [{"formula": "BaIn", "space_group": "Cmcm", "share_of_atoms": 0.8, "formation_energy_eV_per_atom": -0.579, "structure_is_from": "the Materials Project"}, {"formula": "BaAu", "space_group": "Pnma", "share_of_atoms": 0.2, "formation_energy_eV_per_atom": -0.789, "structure_is_from": "the Materials Project"}], "energy_above_that_mixture_meV_per_atom": 63}, "structure": {"cell": {"a": 4.194, "c": 21.146}, "sites": [["Ba", "1a", 0, 0, 0], ["Ba", "2g", 0, 0, 0.2047], ["Ba", "2g", 0, 0, 0.4085], ["Au", "1d", 0.5, 0.5, 0.5], ["In", "2h", 0.5, 0.5, 0.1051], ["In", "2h", 0.5, 0.5, 0.3046]], "relaxed_in": "r²SCAN", "before_relaxation": {"source": "a calculated one from the Alexandria database", "space_group": "P4/mmm", "cell": {"a": 4.248, "c": 20.923}, "sites": [["Ba", "1a", 0, 0, 0], ["Ba", "2g", 0, 0, 0.2038], ["Ba", "2g", 0, 0, 0.4071], ["Au", "1d", 0.5, 0.5, 0.5], ["In", "2h", 0.5, 0.5, 0.1052], ["In", "2h", 0.5, 0.5, 0.3026]]}}, "notes_on_the_results": {"notes": ["The relaxed crystal is itself among the listed phases, one from Alexandria.", "No moments survive from a start with parallel spins."]}, "run_times": {"relaxation_and_ground_state": ["The learned potential PET-MAD, first guess at the structure, which DFT may not use (10 atoms): 8 s on 4 vCPUs (AMD EPYC).", "r²SCAN single point, 3 runs (10 atoms): from 9 s (98 k-points, light settings) to 24 s (32 k-points, spin-polarised) on 4 vCPUs (AMD EPYC), summing to 50 s.", "r²SCAN relaxation, 2 runs (10 atoms): 12 s (98 k-points, 6 steps) and 14 s (288 k-points, 4 steps) on 16 vCPUs (AMD EPYC).", "r²SCAN single point with band energies (10 atoms, 128 k-points, bands at 77 k-points): 10 s on 16 vCPUs (AMD EPYC).", "r²SCAN single point with density of states (10 atoms, 50 k-points, 400-point k-mesh for the density of states): 26 s on 4 vCPUs (AMD EPYC).", "r²SCAN+SOC single point with density of states (10 atoms, 50 k-points, 400-point k-mesh for the density of states): 23 s on 16 vCPUs (AMD EPYC).", "Together these used 21 vCPU-minutes."]}}